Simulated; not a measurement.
{"formula": "SrSnSi3O9", "space_group": "P-6c2", "property": "doping limits", "method": {"name": "r²SCAN supercells of the charged native defects, at one k-point, corrected for their size, and set against HSE06's band edges", "program": "VASP 6.6.1, with our DFT code for the band edges and the permittivity, and pydefect 0.10.1 for the correction", "known_error": "Where two crystals' limits differed by 0.75 eV or more, the one with the lower value had reached the higher measured carrier density in 26 of 26 p-type pairs, mostly against three oxides, and 36 of 47 n-type ones, and in wide gaps the limits can be too hopeful by 0.7 eV or more."}, "notes": ["The limits are from vacancies of Sr, Sn, Si and O; the vacancy of a whole Si₃O₉ ion; interstitial Sr, Sn, Si and O; the antisites O on Sr, O on Si, O on Sn, Sr on O, Si on O, Si on Sr, Sn on O, Sn on Sr, Sr on Sn and Sn on Si. Net charges are in brackets, with any spin. With its electrons paired, each is taken at its usual charges, or, if it has none, at growing charges of both signs, up to one that is too great for it, and beyond 4 only as far as its ions' full charges lead. Unpaired electrons are tried where one of those states has a level for them. A listed state needn't be the defect's stable one anywhere in the gap, and at a high charge may include carriers that the host traps beside it. No molecular ion was calculated as an interstitial. The supercell has 84 atoms, and its images lie 9.9 Å apart. There, at one mean-value k-point, away from Γ, VASP relaxed 138 defect structures with PBEsol, and then, with r²SCAN, each defect's best at each charge that it held. A relaxation stops, often at its first step in the second functional, once it is predicted to gain under 4 meV more in the first or 8 meV in the second, and that gain is counted. One that runs out of steps may have up to 50 meV left. The size correction (after Kumagai and Oba) uses a static permittivity of 7.2 to 7.6 by axis.", "A limit is the Fermi level at which the first of these native defects costs nothing, and says nothing of whether a dopant dissolves or is shallow.", "The remaining notes are on the crystal's structure and ground state.", "The gap in r²SCAN is typically 20 to 30% too narrow, by our tests."], "caution": "Some of these results are doubtful; see the notes after them.", "values": {"host_band_gap_eV": 5.73, "p_type_limit_above_valence_band_eV": 1.52, "n_type_limit_below_conduction_band_eV": 0.63, "growth_for_these_limits": "the best for each doping", "are_only_lower_bounds": true}, "structure": {"cell": {"a": 6.614, "c": 9.902}, "sites": [["Sr", "2a", 0, 0, 0], ["Sn", "2c", "1/3", "2/3", 0], ["Si", "6k", 0.4379, 0.0497, 0.25], ["O", "6k", 0.4157, 0.2852, 0.25], ["O", "12l", 0.0873, 0.3969, 0.1135]], "relaxed_in": "r²SCAN", "starting_structure": "a guess, made by putting other elements into another crystal's structure, and relaxing or resizing it with learned potentials"}, "ground_state": {"method": "r²SCAN", "program": "our DFT code", "energy_above_hull_meV_per_atom": 0, "magnetic_order": "none"}, "notes_on_the_results": {"notes": ["Aligned by the mean electrostatic potential, HSE06's valence-band top lies 0.86 eV below r²SCAN's, and its conduction-band bottom 0.28 eV above r²SCAN's, whose gap is 4.59 eV with the supercell's settings. These values leave out spin–orbit coupling, which hardly changes the ground state's gap. The chemical potentials are bounded by the crystal's competing phases, calculated in our DFT code with r²SCAN at 0 K, and by O₂ at 1000 K and 1 bar, with free energies from CODATA and the NIST-JANAF tables. Any lower form of its own formula is ignored.", "p-type limit: 1.52 eV, counted from the valence-band top into the gap. With the Fermi level there, interstitial Sr (2+) costs nothing. This is in the growth that favours p-type doping most, with chemical potentials, counted from the elements at 0 K, of −6.32 eV for Sr, −3.41 eV for Sn, −6.86 eV for Si and −1.10 eV for O, in equilibrium with O₂ gas at 1000 K and 1 bar, solid SiO₂ from the Materials Project and solid SnO₂ from the Materials Project.", "In that growth, with the Fermi level at the valence-band top, the formation energies, in the order in which the donors would pin it, are −3.05 eV for interstitial Sr (2+), −2.44 eV for interstitial Sn (4+), −2.48 eV for the Si₃O₉ vacancy (6+), −1.18 eV for interstitial Sn (3+, spin 1/2), −0.65 eV for interstitial Sn (2+), −0.46 eV for the O vacancy (2+), −0.87 eV for interstitial Si (4+), −0.75 eV for Sr on O (4+), −0.25 eV for the Si₃O₉ vacancy (5+, spin 1/2), 0.06 eV for Sn on Sr (2+), 0.15 eV for Sr on O (3+, spin 1/2), 0.54 eV for interstitial Si (3+, spin 1/2), 1.10 eV for Sn on O (4+), 2.12 eV for Si on O (6+), 2.42 eV for Si on O (5+, spin 1/2), 1.26 eV for Sr on O (2+), 2.16 eV for Sn on O (3+, spin 1/2), 2.55 eV for Si on Sr (3+, spin 1/2), 1.95 eV for Si on Sr (2+), 4.16 eV for Si on O (4+), 1.46 eV for Sn on Sr (+, spin 1/2), 3.43 eV for Sn on O (2+), 5.21 eV for Si on O (3+, spin 1/2), 6.11 eV for O on Si (3+, spin 1/2), 2.42 eV for the O vacancy (+, spin 1/2), 6.37 eV for O on Si (2+), 3.35 eV for interstitial Sn (+, spin 1/2), 7.02 eV for Si on O (2+), 4.38 eV for Si on Sr (+, spin 1/2), 5.90 eV for Sr on O (+, spin 1/2), 6.77 eV for O on Si (+, spin 1/2), 7.31 eV for Sn on O (+, spin 1/2), 9.95 eV for O on Sn (+, spin 3/2) and 10.87 eV for Si on O (+, spin 1/2). Where a defect costs more at a greater charge, by these energies it never takes that charge with the Fermi level in the gap. For Sn on O (6+) there is only a rough estimate from PBEsol, by which it would pin the Fermi level later. Interstitial Sr (2+) has 12 O at 2.64 to 3.00 Å and 6 Si at 3.12 Å.", "n-type limit: 0.63 eV, counted from the conduction-band bottom into the gap. With the Fermi level there, the Sr vacancy (2−) costs nothing. This is in the growth that favours n-type doping most, with chemical potentials, counted from the elements at 0 K, of −4.42 eV for Sr, 0.00 eV for Sn, −3.33 eV for Si and −2.87 eV for O, in equilibrium with elemental Sn, solid SiO₂ from the Materials Project and solid SrSiO₃ from the Materials Project.", "In that growth, with the Fermi level at the conduction-band bottom, the formation energies, in the order in which the acceptors would pin it, are −1.25 eV for the Sr vacancy (2−), −0.49 eV for Sr on Sn (2−), −0.31 eV for interstitial O (2−), −0.18 eV for O on Sr (4−), 0.91 eV for Sn on Si (2−), 2.06 eV for the Si vacancy (4−), 1.68 eV for O on Sr (3−, spin 1/2), 2.67 eV for the Sn vacancy (4−), 2.99 eV for the Si vacancy (3−, spin 1/2), 4.92 eV for O on Si (4−), 4.76 eV for the Sn vacancy (3−, spin 1/2), 6.43 eV for O on Sn (4−), 1.61 eV for Sn on Si (−, spin 1/2), 3.65 eV for O on Sr (2−), 5.84 eV for O on Si (3−, spin 1/2), 7.90 eV for Sn on O (4−), 6.46 eV for Sn on O (3−, spin 1/2), 5.03 eV for Sn on O (2−), 7.74 eV for O on Sn (3−, spin 1/2), 2.85 eV for interstitial O (−, spin 1/2), 3.32 eV for Sr on Sn (−, spin 1/2), 6.85 eV for O on Si (2−), 3.80 eV for the Sr vacancy (−, spin 1/2), 7.62 eV for Si on O (2−), 9.59 eV for O on Sn (2−), 4.91 eV for Sn on O (−, spin 1/2), 7.21 eV for O on Sr (−, spin 1/2), 7.71 eV for Si on O (−, spin 1/2), 9.65 eV for O on Si (−, spin 1/2) and 12.73 eV for O on Sn (−, spin 1/2). Where a defect costs more at a greater charge, by these energies it never takes that charge with the Fermi level in the gap. For O on Sn (6−), Sr on O (2−), Sr on O (4−), Si on O (4−) and a lower form of Sn on O (4−) there is only a rough estimate from PBEsol, by which each would pin the Fermi level later. Around the Sr vacancy (2−), its 6 nearest O (at first 2.64 Å away) move about 0.2 Å outwards.", "HSE06 often falls short in a gap this wide. DD-RSH-CAM, a hybrid whose exact exchange follows the crystal's screening in r²SCAN, puts the band edges 8.3 eV apart, by our DFT code and without spin–orbit coupling. In oxides that is often 0.5 eV or more too wide. With its edges in place of HSE06's, the same defects would give a p-type limit of 3.34 eV and an n-type limit of 1.38 eV. That can't be trusted across so large a difference, but the limits from HSE06 are probably too hopeful.", "O on Sr (2+), O on Sr (+), O on Si (4+) and O on Sn (2+) are left out, since each doesn't hold that charge here, and takes electrons from the valence band or from distant atoms. O on Si (6−) and O on Si (5−) are left out, since each doesn't hold that charge here, and gives electrons to the conduction band or to distant atoms. Whether a defect holds a charge was tested only in PBEsol or r²SCAN, so a state that is left out might be held with the Fermi level between r²SCAN's band edge and HSE06's. One of the runs for each of O on Sr (4−) and O on Sn (6−) gave no usable energy, so a cheaper form may have been missed. A hole or an electron in a wide orbital that is made of a band's own states is taken to move with that band's edge from r²SCAN to HSE06. The formation energies above include that change, which is 0.86 eV for Si on Sr (3+, spin 1/2) and 0.86 eV for the Sr vacancy (−, spin 1/2)."]}, "run_times": {"this_property": ["Our DFT code, r²SCAN single point (28 atoms, 48 k-points): 28 s on 4 vCPUs (Intel Xeon).", "Our DFT code, HSE06 single point with band energies (28 atoms, 18 k-points, bands at 1 k-point): 35 s on 16 vCPUs (AMD EPYC).", "Our DFT code, r²SCAN single point with band energies (28 atoms, 75 k-points, bands at 4 k-points): 21 s on 4 vCPUs (Intel Xeon).", "Our DFT code, r²SCAN DFPT Γ-point phonons, permittivity and Born charges with their ground state (28 atoms, 48 k-points, further k-points of its own for the field's response): 81 s on 16 vCPUs (AMD EPYC).", "pydefect, finite-size charge corrections, 202 runs: 2 to 9 s each on 4 vCPUs, summing to 8.7 min.", "Our DFT code, r²SCAN DFPT permittivity and Born charges with their ground state (28 atoms, 48 k-points, further k-points of its own for the field's response): 17 s on 16 vCPUs (AMD EPYC).", "Our DFT code, RPA@r²SCAN dielectric matrix at one q-point with its ground state (28 atoms, 4 k-points, 1,565 empty bands, 150 eV screening cutoff): 98 s on 16 vCPUs (Intel Xeon).", "Our DFT code, DD-RSH-CAM single point (28 atoms, 18 k-points): 77 s on 16 vCPUs (Intel Xeon).", "Our DFT code, DD-RSH-CAM's screened stand-in single point with band energies (28 atoms, 18 k-points, bands at 1 k-point): 63 s on 16 vCPUs (Intel Xeon).", "Its runs, timed or not, include those on the perfect crystal, and any on an element, but not those behind its hull of competing phases."]}}